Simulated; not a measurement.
{"formula": "Ca3Fe2Ge7", "space_group": "Cmmm", "property": "magnetic ground state among collinear orders", "method": {"name": "r²SCAN", "program": "dft", "known_error": "On metals of V to Ni other than oxides and halides in our tests, it told rightly whether a magnet has a net moment or is an antiferromagnet in 82 of 96, made strong magnets' net moments 14% too large on average, and gave moments to 13 of 22 that have no magnetic order. Its competing phases and elements may have used any of our builds. Put on one zero, their energies agreed within 0.13 meV per atom in nine of ten, but about one magnetic run in fifty ended in another state."}, "notes": ["The moments are spins alone, and a site's is that within a sphere whose radius is about 0.4 of its atom's shortest bond.", "A label such as Ge4 counts that element's sites, in the structure's order.", "r²SCAN puts the magnetic metals Cr, Fe and Co too low in energy beside many of their compounds, so one that has been made can seem unstable, most of all where that element is among its competing phases.", "Plain r²SCAN's moments in the antiferromagnetic metals that we tested were about right where the measured ones are large, but 1 to 2 μB too high where those are about 2 μB or less. Plain r²SCAN also gives moments, small or large, to many metals that have no magnetic order."], "caution": "Some of these results are doubtful; see the notes after them.", "structure": {"cell": {"a": 4.182, "b": 25.44, "c": 4.372}, "sites": [["Ca", "2a", 0, 0, 0], ["Ca", "4j", 0, 0.3158, 0.5], ["Fe", "4i", 0, 0.1269, 0], ["Ge", "2c", 0.5, 0, 0.5], ["Ge", "4i", 0, 0.2199, 0], ["Ge", "4i", 0, 0.4132, 0], ["Ge", "4j", 0, 0.0878, 0.5]], "relaxed_in": "r²SCAN", "starting_structure": "a calculated one from the Alexandria database"}, "values": {"magnetic_order": "antiferromagnetic", "kind_of_order_is_decided_in_this_method": true, "net_moment_μB_per_formula_unit": 0.0, "site_moments_μB": {"Fe": [2.13, -2.13], "Ge4": [0.04, -0.04]}, "list_of_orders": [{"order": "the ground state's order (spins opposed in all of the Fe–Fe pairs at 4.19 Å, none at 4.36 Å, none at 6.45 Å and half at 6.60 Å)", "energy_meV_per_magnetic_atom": -51}, {"order": "spins opposed in none of the Fe–Fe pairs at 4.19 Å, all at 4.36 Å, none at 6.45 Å and all at 6.60 Å", "energy_meV_per_magnetic_atom": -22}, {"order": "spins opposed in none of the Fe–Fe pairs at 4.19 Å, none at 4.36 Å, all at 6.45 Å and all at 6.60 Å", "energy_meV_per_magnetic_atom": -18.3}, {"order": "spins opposed in none of the Fe–Fe pairs at 4.19 Å, all at 4.36 Å, none at 6.45 Å and none at 6.60 Å", "energy_meV_per_magnetic_atom": -11.4}, {"order": "parallel spins", "energy_meV_per_magnetic_atom": 0}]}, "ground_state": {"method": "r²SCAN", "program": "dft", "energy_above_hull_meV_per_atom": 144}, "notes_on_the_results": {"notes": ["By their coarse meshes of k-points, the list's energies can be several meV off.", "Spins are opposed in all of the Fe–Fe pairs at 4.18 Å and in none at 4.37 Å. The spins form (110) layers 1.1 to 3.1 Å apart, two up and two down.", "This is the lowest state found from 18 collinear starts. The list's distances and energies, per Fe, are from rougher runs with fewer k-points, on the structure relaxed from parallel spins. With the two compared states relaxed and with the full k-points, this state lies 60 meV per Fe below parallel spins. The list leaves out further states, from −11.1 up."]}}